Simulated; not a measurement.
{"formula": "Y2Co2In3", "space_group": "C2/m", "property": "orbital make-up of the electronic states", "method": {"name": "r²SCAN, with Löwdin's projections of the states", "program": "our DFT code", "known_error": "In our tests on 61 crystals, our DFT code and VASP agreed within 0.05 eV on a centre and 1 point on a share nine times in ten, but another choice of orbitals often changes a share by 10 to 60% of itself, and typically moves a centre by 0.1 eV, or by 0.3 for an early metal's d and 0.7 for a metal's p."}, "notes": ["Our DFT code projects the states on free atoms' orbitals, made orthogonal by Löwdin's method, and our own script averages over energy, so counts and shares are approximate.", "A shell's centre is the mean energy of the middle 80% of its filled states, over all its element's atoms, and its marks are the means around their 10% and 90% points. Its count includes its share of the bonds, so a formally empty shell has one too.", "Energies are from the Fermi level, and states are counted down to −12 eV, or −17 for Y 4d, In 5s and In 5p. A shell may have gaps between its marks, so its centre is a mean and needn't be a level. Weight in a distant band can pull a mark far out, and the centre too.", "Densities of states are of both spins, and are converged to about 5%, except beside narrow peaks and in dips. Those at the Fermi level are averaged over about 0.1 eV, so beside a steep edge they take in its tail.", "The rest of the states lies in shells that aren't named, such as most elements' outer s, or in no orbital, as between the atoms. Most metals' empty p shells aren't projected on, so their neighbours' counts and shares take in part of that weight.", "The d shell of Y is wide enough to take in part of the neighbours' states, so its weight in the filled states and at the Fermi level can be too high.", "These states are calculated without spin–orbit coupling, which would split In 5p.", "The remaining notes are on the crystal's structure and ground state.", "r²SCAN puts the magnetic metals Cr, Fe and Co too low in energy beside many of their compounds, so one that has been made can seem unstable, most of all where that element is among its competing phases.", "r²SCAN can give a metal moments that are too large, or that the real one lacks, and can choose the wrong order."], "structure": {"cell": {"a": 10.324, "b": 4.383, "c": 7.264, "beta": 115.72}, "sites": [["Y", "4i", 0.3494, 0, 0.2131], ["Co", "4i", 0.3696, 0, 0.8203], ["In", "2a", 0, 0, 0], ["In", "4i", 0.1353, 0, 0.4573]], "relaxed_in": "r²SCAN", "starting_structure": "a calculated one from the Alexandria database"}, "values": {"filled_shells": {"Y 4d": {"electrons_per_atom": 2.1, "centre_eV": -2.0, "lower_mark_eV": -5.6, "upper_mark_eV": -0.4}, "Co 3d": {"electrons_per_atom": 7.8, "centre_eV": -2.13, "lower_mark_eV": -3.4, "upper_mark_eV": -0.9}, "In 5s": {"electrons_per_atom": 1.1, "centre_eV": -6.1, "lower_mark_eV": -8.4, "upper_mark_eV": -2.2}, "In 5p": {"electrons_per_atom": 2.4, "centre_eV": -2.86, "lower_mark_eV": -6.5, "upper_mark_eV": -0.6}}, "states_at_the_fermi_level_per_eV_per_atom": 0.52, "mean_states_per_eV_per_atom_in_ranges_from_the_fermi_level": {"−1.5 to 0 eV": 0.89, "−0.3 to 0 eV": 0.45, "0 to 0.3 eV": 0.58, "0 to 1.5 eV": 0.67}, "shares_at_the_fermi_level_percent": {"Y 4d": 38, "Co 3d": 25, "In 5p": 24, "In 5s": 3, "the rest": 10}, "states_at_the_fermi_level_per_eV_per_atom_of_its_element": {"Y 4d": 0.7, "Co 3d": 0.46, "In 5s": 0.037, "In 5p": 0.29}}, "ground_state": {"method": "r²SCAN", "program": "our DFT code", "energy_above_hull_meV_per_atom": 153, "magnetic_order": "antiferromagnetic"}, "notes_on_the_results": {"notes": ["Within 1.5 eV of the Fermi level the density of states, per eV and atom and averaged over about 0.1 eV, is highest (1.48) at −1.35 eV. Within 1.5 eV of the Fermi level it is lowest (0.41) at −0.25 eV."]}, "run_times": {"this_property": ["Our DFT code, r²SCAN single point with density of states (28 atoms, 100 k-points, 567-point k-mesh for the density of states, spin-polarised): 4.5 min on 16 vCPUs (AMD EPYC)."]}}